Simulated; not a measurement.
{"formula": "Ca2Ag3", "space_group": "Cmce", "property": "orbital make-up of the electronic states", "method": {"name": "r²SCAN, with Löwdin's projections of the states", "program": "our DFT code", "known_error": "In our tests on 61 crystals, our DFT code and VASP agreed within 0.05 eV on a centre and 1 point on a share nine times in ten, but another choice of orbitals often changes a share by 10 to 60% of itself, and typically moves a centre by 0.1 eV, or by 0.3 for an early metal's d and 0.7 for a metal's p."}, "notes": ["Our DFT code projects the states on free atoms' orbitals, made orthogonal by Löwdin's method, and our own script averages over energy, so counts and shares are approximate.", "A shell's centre is the mean energy of the middle 80% of its filled states, over all its element's atoms, and its marks are the means around their 10% and 90% points. Its count includes its share of the bonds, so a formally empty shell has one too.", "Energies are from the Fermi level, and states are counted down to −12 eV. A shell may have gaps between its marks, so its centre is a mean and needn't be a level. Weight in a distant band can pull a mark far out, and the centre too.", "Densities of states are of both spins, and are converged to about 5%, except beside narrow peaks and in dips. Those at the Fermi level are averaged over about 0.1 eV, so beside a steep edge they take in its tail.", "The empty d shell of Ca is projected on for the shares, and not for the counts.", "The d shell of Ca is wide enough to take in part of the neighbours' states, so its weight at the Fermi level can be too high."], "caution": "Some of these results are doubtful; see the notes after them.", "values": {"filled_shells": {"Ag 4d": {"electrons_per_atom": 9.9, "centre_eV": -5.04, "lower_mark_eV": -6.0, "upper_mark_eV": -4.1}}, "states_at_the_fermi_level_per_eV_per_atom": 0.45, "mean_states_per_eV_per_atom_in_ranges_from_the_fermi_level": {"−1.5 to 0 eV": 0.37, "−0.3 to 0 eV": 0.44, "0 to 0.3 eV": 0.54, "0 to 1.5 eV": 0.65}, "shares_at_the_fermi_level_percent": {"Ca 3d": 40, "Ag 4d": 5, "the rest": 55}, "states_at_the_fermi_level_per_eV_per_atom_of_its_element": {"Ca 3d": 0.45, "Ag 4d": 0.036}}, "structure": {"cell": {"a": 5.772, "b": 9.988, "c": 8.508}, "sites": [["Ca", "8f", 0, 0.159, 0.4035], ["Ag", "4a", 0, 0, 0], ["Ag", "8e", 0.25, 0.4005, 0.25]], "relaxed_in": "r²SCAN", "starting_structure": "a calculated one from the Alexandria database"}, "ground_state": {"method": "r²SCAN", "program": "our DFT code", "energy_above_hull_meV_per_atom": 30, "magnetic_order": "none"}, "notes_on_the_results": {"notes": ["Within 1.5 eV of the Fermi level the density of states, per eV and atom and averaged over about 0.1 eV, is highest (0.88) at +1.35 eV. Within 1.5 eV of the Fermi level it is lowest (0.30) at −1.35 eV.", "The rest of the states lies in shells that aren't named, such as most elements' outer s, or in no orbital, as between the atoms. At the Fermi level it is so large that the named shells are a poor description. Most metals' empty p shells aren't projected on, so their neighbours' counts and shares take in part of that weight."]}, "run_times": {"this_property": ["Our DFT code, r²SCAN single point with density of states, 2 runs (10 atoms, 196 k-points, 1,352-point k-mesh for the density of states): 27 to 42 s each on 16 vCPUs (AMD EPYC).", "Of these, the runs added for the analysis of the shells (methods run: r²SCAN) used 7.2 vCPU-minutes.", "Of these, the runs added for the analysis of the Fermi level (methods run: r²SCAN) used 11 vCPU-minutes.", "A calculation may also rest on runs that weren't added for it."]}}